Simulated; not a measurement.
{"formula": "Cs2Rb3AgCl6", "space_group": "C2/m", "property": "band gap", "method": {"name": "HSE06, without phonons or spin–orbit coupling, but for the values that name the coupling", "program": "dft"}, "notes": ["Coordinates of k are in the reciprocal axes of the conventional cell."], "structure": {"cell": {"a": 8.131, "b": 13.894, "c": 7.906, "beta": 109.12}, "sites": [["Cs", "4g", 0, 0.1704, 0], ["Rb", "2c", 0, 0, 0.5], ["Rb", "4h", 0, 0.3341, 0.5], ["Ag", "2b", 0, 0.5, 0], ["Cl", "4i", 0.3148, 0, 0.201], ["Cl", "8j", 0.2481, 0.1595, 0.7336]], "relaxed_in": "r²SCAN+rVV10", "starting_structure": "a calculated one from the Alexandria database"}, "values": {"band_gap_eV": 4.69, "gap_type": "indirect", "valence_top_at": "zone-boundary point k = (0.5, 0.5, 0)", "conduction_bottom_at": "Γ", "least_direct_gap_eV": 4.73, "least_direct_gap_at": "Γ", "band_gap_with_spin_orbit_eV": 4.66}, "ground_state": {"method": "r²SCAN+rVV10", "program": "dft", "energy_above_hull_meV_per_atom": 72, "band_gap_eV": 3.66, "magnetic_order": "none"}, "notes_on_the_results": {"notes": ["The gap with spin–orbit coupling is HSE06's, less the 0.03 eV that the coupling takes from the gap in r²SCAN on this structure."], "on_the_method": {"known_error": "In our tests on ten ionic halides to which it gave 4 to 6 eV, HSE06 was 1.1 to 2.6 eV narrower than the measured band gap."}}, "run_times": {"this_property": ["HSE06 single point with band energies (12 atoms, 18 k-points, bands at 5 k-points): 9 s on 16 vCPUs (AMD EPYC).", "r²SCAN single point, 2 runs (12 atoms): 14 s (3×3×3 k-mesh) and 31 s (96 k-points) on 4 vCPUs (Intel Xeon).", "r²SCAN single point with band energies (12 atoms, 3×3×3 k-mesh, bands at 81 k-points): 10 s on 16 vCPUs (Intel Xeon).", "r²SCAN single point with band energies (12 atoms, 3×3×3 k-mesh, bands at 33 k-points): 25 s on 4 vCPUs (Intel Xeon).", "r²SCAN+SOC single point with band energies (12 atoms, 3×3×3 k-mesh, with a search for the band edges over many further k-points): 26 s on 16 vCPUs (Intel Xeon).", "Together these used 17 vCPU-minutes.", "Of these, the runs added for a study of the band edges with spin–orbit coupling (methods run: r²SCAN, r²SCAN+SOC) used 14 vCPU-minutes.", "A calculation may also rest on runs that weren't added for it."]}}